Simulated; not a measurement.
{"formula": "C24H36N2NiO8", "space_group": "P1", "property": "electric field gradients and quadrupole couplings", "method": {"name": "r²SCAN+rVV10", "program": "our DFT code", "known_error": "In our tests on 74 crystals, none a known magnet or with a U, 83 quadrupole couplings lay typically 10% from the measured ones, but small ones can be far off, and in four salts with nearly degenerate d orbitals Fe's Mössbauer splittings were mostly 1.6 to 3 times too large."}, "notes": ["The gradients are for atoms at rest. Vzz is the tensor's principal value of largest size. A coupling is the size of eQVzz/h, for the isotope's tabulated quadrupole moment Q (Stone, IAEA, INDC(NDS)-0833, 2021). A site's number counts its element's sites in the structure's order.", "The gradient at Ni is less sure than the known error says. In our repeats of gradients over 0.3 × 10²¹ V/m² that passed our other checks, our DFT code's and VASP's sizes differed by over a quarter at 17 of 48 sites of Ni and 12 of 44 of Ir, against 4% of all others.", "The gradients are those of the magnetic state, whose order, uneven filling of the orbitals or slight distortion can give a site a gradient or an asymmetry that the structure's symmetry forbids. Where it makes a site's atoms differ, the largest is given. An NQR line leaves out the hyperfine field of that order, which would split it.", "Our tests had no ²H, and no ¹⁴N in a molecule. Where water or a CH₃, NH₃ or NH₄ group turns, a measured coupling is an average, and can be far smaller.", "The remaining notes are on the crystal's structure and ground state.", "Without a U, the gap in r²SCAN+rVV10 of a compound with moments on an open d shell can be several times too narrow.", "r²SCAN+rVV10 can choose the wrong magnetic order, or give one to a crystal that really has none."], "caution": "Some of these results are doubtful; see the notes after them.", "values": {"sites": {"N1": {"Vzz_1e21_V_per_m2": -8.47, "asymmetry": 0.06, "Vzz_axis": "at 71° to its shortest bond (to C)", "isotope": "14N", "quadrupole_coupling_size_MHz": 4.19, "highest_NQR_line_MHz": 3.21}, "N2": {"Vzz_1e21_V_per_m2": -8.51, "asymmetry": 0.06, "Vzz_axis": "at 71° to its shortest bond (to C)", "isotope": "14N", "quadrupole_coupling_size_MHz": 4.21, "highest_NQR_line_MHz": 3.21}, "H1": {"Vzz_1e21_V_per_m2": 2.53, "asymmetry": 0.04, "isotope": "2H", "quadrupole_coupling_size_MHz": 0.175, "highest_NQR_line_MHz": 0.133}, "H2": {"Vzz_1e21_V_per_m2": 2.74, "asymmetry": 0.08, "isotope": "2H", "quadrupole_coupling_size_MHz": 0.19, "highest_NQR_line_MHz": 0.146}, "H3": {"Vzz_1e21_V_per_m2": 2.57, "asymmetry": 0.05, "isotope": "2H", "quadrupole_coupling_size_MHz": 0.178, "highest_NQR_line_MHz": 0.135}, "H4": {"Vzz_1e21_V_per_m2": 2.77, "asymmetry": 0.07, "isotope": "2H", "quadrupole_coupling_size_MHz": 0.192, "highest_NQR_line_MHz": 0.147}, "H5": {"Vzz_1e21_V_per_m2": 2.74, "asymmetry": 0.07, "isotope": "2H", "quadrupole_coupling_size_MHz": 0.189, "highest_NQR_line_MHz": 0.145}, "H6": {"Vzz_1e21_V_per_m2": 2.82, "asymmetry": 0.03, "isotope": "2H", "quadrupole_coupling_size_MHz": 0.195, "highest_NQR_line_MHz": 0.148}, "H7": {"Vzz_1e21_V_per_m2": 2.63, "asymmetry": 0.08, "isotope": "2H", "quadrupole_coupling_size_MHz": 0.182, "highest_NQR_line_MHz": 0.14}, "H8": {"Vzz_1e21_V_per_m2": 2.84, "asymmetry": 0.03, "isotope": "2H", "quadrupole_coupling_size_MHz": 0.197, "highest_NQR_line_MHz": 0.149}, "H9": {"Vzz_1e21_V_per_m2": 2.85, "asymmetry": 0.06, "isotope": "2H", "quadrupole_coupling_size_MHz": 0.197, "highest_NQR_line_MHz": 0.151}, "H10": {"Vzz_1e21_V_per_m2": 2.79, "asymmetry": 0.01, "isotope": "2H", "quadrupole_coupling_size_MHz": 0.193, "highest_NQR_line_MHz": 0.145}, "H11": {"Vzz_1e21_V_per_m2": 3.18, "asymmetry": 0.16, "isotope": "2H", "quadrupole_coupling_size_MHz": 0.22, "highest_NQR_line_MHz": 0.173}, "H12": {"Vzz_1e21_V_per_m2": 2.8, "asymmetry": 0.03, "isotope": "2H", "quadrupole_coupling_size_MHz": 0.193, "highest_NQR_line_MHz": 0.147}, "H13": {"Vzz_1e21_V_per_m2": 2.75, "asymmetry": 0.02, "isotope": "2H", "quadrupole_coupling_size_MHz": 0.19, "highest_NQR_line_MHz": 0.144}, "H14": {"Vzz_1e21_V_per_m2": 2.83, "asymmetry": 0.03, "isotope": "2H", "quadrupole_coupling_size_MHz": 0.195, "highest_NQR_line_MHz": 0.148}, "H15": {"Vzz_1e21_V_per_m2": 2.76, "asymmetry": 0.09, "isotope": "2H", "quadrupole_coupling_size_MHz": 0.191, "highest_NQR_line_MHz": 0.147}, "H16": {"Vzz_1e21_V_per_m2": 2.61, "asymmetry": 0.08, "isotope": "2H", "quadrupole_coupling_size_MHz": 0.181, "highest_NQR_line_MHz": 0.139}, "H17": {"Vzz_1e21_V_per_m2": 2.86, "asymmetry": 0.06, "isotope": "2H", "quadrupole_coupling_size_MHz": 0.198, "highest_NQR_line_MHz": 0.151}, "H18": {"Vzz_1e21_V_per_m2": 2.67, "asymmetry": 0.07, "isotope": "2H", "quadrupole_coupling_size_MHz": 0.185, "highest_NQR_line_MHz": 0.142}, "H19": {"Vzz_1e21_V_per_m2": 4.25, "asymmetry": 0.1, "isotope": "2H", "quadrupole_coupling_size_MHz": 0.294, "highest_NQR_line_MHz": 0.228}, "H20": {"Vzz_1e21_V_per_m2": 2.85, "asymmetry": 0.06, "isotope": "2H", "quadrupole_coupling_size_MHz": 0.197, "highest_NQR_line_MHz": 0.15}, "H21": {"Vzz_1e21_V_per_m2": 3.67, "asymmetry": 0.12, "isotope": "2H", "quadrupole_coupling_size_MHz": 0.254, "highest_NQR_line_MHz": 0.198}, "H22": {"Vzz_1e21_V_per_m2": 2.83, "asymmetry": 0.05, "isotope": "2H", "quadrupole_coupling_size_MHz": 0.196, "highest_NQR_line_MHz": 0.149}, "H23": {"Vzz_1e21_V_per_m2": 3.71, "asymmetry": 0.12, "isotope": "2H", "quadrupole_coupling_size_MHz": 0.257, "highest_NQR_line_MHz": 0.2}, "H24": {"Vzz_1e21_V_per_m2": 3.58, "asymmetry": 0.14, "isotope": "2H", "quadrupole_coupling_size_MHz": 0.247, "highest_NQR_line_MHz": 0.194}, "H25": {"Vzz_1e21_V_per_m2": 2.64, "asymmetry": 0.1, "isotope": "2H", "quadrupole_coupling_size_MHz": 0.182, "highest_NQR_line_MHz": 0.141}, "H26": {"Vzz_1e21_V_per_m2": 2.66, "asymmetry": 0.07, "isotope": "2H", "quadrupole_coupling_size_MHz": 0.184, "highest_NQR_line_MHz": 0.141}, "H27": {"Vzz_1e21_V_per_m2": 2.65, "asymmetry": 0.07, "isotope": "2H", "quadrupole_coupling_size_MHz": 0.183, "highest_NQR_line_MHz": 0.14}, "H28": {"Vzz_1e21_V_per_m2": 2.9, "asymmetry": 0.06, "isotope": "2H", "quadrupole_coupling_size_MHz": 0.201, "highest_NQR_line_MHz": 0.153}, "H29": {"Vzz_1e21_V_per_m2": 2.57, "asymmetry": 0.18, "isotope": "2H", "quadrupole_coupling_size_MHz": 0.177, "highest_NQR_line_MHz": 0.141}, "H30": {"Vzz_1e21_V_per_m2": 2.55, "asymmetry": 0.03, "isotope": "2H", "quadrupole_coupling_size_MHz": 0.176, "highest_NQR_line_MHz": 0.133}, "H31": {"Vzz_1e21_V_per_m2": 2.87, "asymmetry": 0.08, "isotope": "2H", "quadrupole_coupling_size_MHz": 0.198, "highest_NQR_line_MHz": 0.152}, "H32": {"Vzz_1e21_V_per_m2": 2.72, "asymmetry": 0.08, "isotope": "2H", "quadrupole_coupling_size_MHz": 0.188, "highest_NQR_line_MHz": 0.145}, "H33": {"Vzz_1e21_V_per_m2": 2.83, "asymmetry": 0.05, "isotope": "2H", "quadrupole_coupling_size_MHz": 0.196, "highest_NQR_line_MHz": 0.15}, "H34": {"Vzz_1e21_V_per_m2": 2.73, "asymmetry": 0.06, "isotope": "2H", "quadrupole_coupling_size_MHz": 0.189, "highest_NQR_line_MHz": 0.144}, "H35": {"Vzz_1e21_V_per_m2": 2.68, "asymmetry": 0.04, "isotope": "2H", "quadrupole_coupling_size_MHz": 0.185, "highest_NQR_line_MHz": 0.141}, "H36": {"Vzz_1e21_V_per_m2": 2.65, "asymmetry": 0.08, "isotope": "2H", "quadrupole_coupling_size_MHz": 0.183, "highest_NQR_line_MHz": 0.141}, "Ni": {"Vzz_1e21_V_per_m2": 5.96, "asymmetry": 0.21, "isotope": "61Ni", "quadrupole_coupling_size_MHz": 23.4, "highest_NQR_line_MHz": 11.8}, "C1": {"Vzz_1e21_V_per_m2": 3.07, "asymmetry": 0.17}, "C2": {"Vzz_1e21_V_per_m2": 2.61, "asymmetry": 0.26}, "C3": {"Vzz_1e21_V_per_m2": 3.23, "asymmetry": 0.06}, "C4": {"Vzz_1e21_V_per_m2": 2.71, "asymmetry": 0.29}, "C5": {"Vzz_1e21_V_per_m2": 3.88, "asymmetry": 0.18}, "C6": {"Vzz_1e21_V_per_m2": 2.42, "asymmetry": 0.6}, "C7": {"Vzz_1e21_V_per_m2": 2.88, "asymmetry": 0.34}, "C8": {"Vzz_1e21_V_per_m2": 2.87, "asymmetry": 0.03}, "C9": {"Vzz_1e21_V_per_m2": 3.2, "asymmetry": 0.01}, "C10": {"Vzz_1e21_V_per_m2": 0.86, "asymmetry": 0.34}, "C11": {"Vzz_1e21_V_per_m2": 1.04, "asymmetry": 0.29}, "C12": {"Vzz_1e21_V_per_m2": 2.85, "asymmetry": 0.13}, "C13": {"Vzz_1e21_V_per_m2": 3.05, "asymmetry": 0.16}, "C14": {"Vzz_1e21_V_per_m2": 2.64, "asymmetry": 0.48}, "C15": {"Vzz_1e21_V_per_m2": 3.88, "asymmetry": 0.32}, "C16": {"Vzz_1e21_V_per_m2": 2.87, "asymmetry": 0.18}, "C17": {"Vzz_1e21_V_per_m2": 3.12, "asymmetry": 0.03}, "C18": {"Vzz_1e21_V_per_m2": 3.9, "asymmetry": 0.37}, "C19": {"Vzz_1e21_V_per_m2": 3.11, "asymmetry": 0.08}, "C20": {"Vzz_1e21_V_per_m2": 2.54, "asymmetry": 0.4}, "C21": {"Vzz_1e21_V_per_m2": 2.96, "asymmetry": 0.2}, "C22": {"Vzz_1e21_V_per_m2": 2.59, "asymmetry": 0.47}, "C23": {"Vzz_1e21_V_per_m2": 3.14, "asymmetry": 0.07}, "C24": {"Vzz_1e21_V_per_m2": 3.75, "asymmetry": 0.15}, "O1": {"Vzz_1e21_V_per_m2": -15.3, "asymmetry": 0.94, "isotope": "17O", "quadrupole_coupling_size_MHz": 9.48, "highest_NQR_line_MHz": 2.53}, "O2": {"Vzz_1e21_V_per_m2": -10.3, "asymmetry": 0.85, "isotope": "17O", "quadrupole_coupling_size_MHz": 6.36, "highest_NQR_line_MHz": 1.72}, "O3": {"Vzz_1e21_V_per_m2": -12.8, "asymmetry": 0.54, "isotope": "17O", "quadrupole_coupling_size_MHz": 7.89, "highest_NQR_line_MHz": 2.25}, "O4": {"Vzz_1e21_V_per_m2": -14.4, "asymmetry": 0.84, "isotope": "17O", "quadrupole_coupling_size_MHz": 8.93, "highest_NQR_line_MHz": 2.43}, "O5": {"Vzz_1e21_V_per_m2": -12.0, "asymmetry": 0.67, "isotope": "17O", "quadrupole_coupling_size_MHz": 7.41, "highest_NQR_line_MHz": 2.07}, "O6": {"Vzz_1e21_V_per_m2": -13.7, "asymmetry": 0.85, "isotope": "17O", "quadrupole_coupling_size_MHz": 8.45, "highest_NQR_line_MHz": 2.29}, "O7": {"Vzz_1e21_V_per_m2": 9.73, "asymmetry": 0.99, "isotope": "17O", "quadrupole_coupling_size_MHz": 6.02, "highest_NQR_line_MHz": 1.6}, "O8": {"Vzz_1e21_V_per_m2": -14.6, "asymmetry": 0.94, "isotope": "17O", "quadrupole_coupling_size_MHz": 9.06, "highest_NQR_line_MHz": 2.42}}}, "structure": {"cell": {"a": 7.108, "b": 8.546, "c": 10.73, "alpha": 70.83, "beta": 83, "gamma": 84.66}, "sites": [["N", "1a", -0.0085, -0.0081, 0.0009], ["N", "1a", 0.2374, 0.4364, 0.7627], ["H", "1a", -0.0101, 0.8543, 0.2052], ["H", "1a", 0.0471, 0.6187, 0.8077], ["H", "1a", 0.1719, 0.6262, 0.5859], ["H", "1a", 0.1691, 0.8482, 0.9041], ["H", "1a", 0.2098, 0.5222, 0.9266], ["H", "1a", 0.2404, 0.4682, 0.4323], ["H", "1a", 0.2884, 0.6725, 0.7728], ["H", "1a", 0.266, 0.7271, 0.1101], ["H", "1a", 0.2856, 0.9495, 0.6654], ["H", "1a", 0.2891, 0.2834, 0.5604], ["H", "1a", 0.342, 0.1931, 0.0698], ["H", "1a", 0.341, 0.8294, 0.2114], ["H", "1a", 0.3713, 0.9197, 0.0358], ["H", "1a", 0.4415, 0.4506, 0.5158], ["H", "1a", 0.4428, 0.1379, 0.2483], ["H", "1a", 0.4846, 0.394, 0.8572], ["H", "1a", 0.5225, 0.0648, 0.4784], ["H", "1a", 0.5288, 0.4683, 0.6837], ["H", "1a", 0.548, 0.5174, 0.024], ["H", "1a", 0.5849, 0.8138, 0.3472], ["H", "1a", 0.6337, 0.7501, 0.8187], ["H", "1a", 0.6331, 0.6513, 0.1886], ["H", "1a", 0.6369, 0.9356, 0.7334], ["H", "1a", 0.7468, 0.5158, 0.9626], ["H", "1a", 0.7103, 0.9982, 0.9571], ["H", "1a", 0.731, 0.955, 0.1269], ["H", "1a", 0.7372, 0.7135, 0.5558], ["H", "1a", 0.8224, 0.3861, 0.246], ["H", "1a", 0.8437, 0.2257, 0.7156], ["H", "1a", 0.8843, 0.4964, 0.7135], ["H", "1a", 0.8817, 0.9718, 0.3928], ["H", "1a", 0.9428, 0.9082, 0.8455], ["H", "1a", 0.9727, 0.2835, 0.4572], ["H", "1a", 0.9601, 0.9008, 0.6216], ["H", "1a", 0.9533, 0.1552, 0.1693], ["H", "1a", 0.9633, 0.7467, 0.9985], ["Ni", "1a", 0.104, 0.2191, 0.8799], ["C", "1a", 0.019, 0.8648, 0.934], ["C", "1a", 0.0235, 0.9906, 0.4112], ["C", "1a", 0.0683, 0.9504, 0.5409], ["C", "1a", 0.0838, 0.9383, 0.1283], ["C", "1a", 0.0956, 0.095, 0.1673], ["C", "1a", 0.157, 0.0573, 0.3042], ["C", "1a", 0.172, 0.4905, 0.6252], ["C", "1a", 0.1937, 0.5712, 0.8207], ["C", "1a", 0.2488, 0.9765, 0.5652], ["C", "1a", 0.2774, 0.8489, 0.1195], ["C", "1a", 0.2945, 0.4177, 0.5293], ["C", "1a", 0.3372, 0.0839, 0.3293], ["C", "1a", 0.3825, 0.0428, 0.4593], ["C", "1a", 0.4411, 0.3863, 0.7653], ["C", "1a", 0.4783, 0.2057, 0.7715], ["C", "1a", 0.6734, 0.6993, 0.3688], ["C", "1a", 0.6974, 0.6081, 0.2813], ["C", "1a", 0.7344, 0.2115, 0.0092], ["C", "1a", 0.7592, 0.6431, 0.4866], ["C", "1a", 0.7866, 0.0296, 0.0274], ["C", "1a", 0.8052, 0.4583, 0.3136], ["C", "1a", 0.87, 0.4944, 0.5179], ["C", "1a", 0.8904, 0.401, 0.4315], ["C", "1a", 0.9662, 0.4397, 0.6441], ["O", "1a", 0.2042, 0.2121, 0.0629], ["O", "1a", 0.3427, 0.1111, 0.8195], ["O", "1a", 0.5711, 0.2492, 0.052], ["O", "1a", 0.6466, 0.5937, 0.9816], ["O", "1a", 0.6404, 0.1552, 0.7354], ["O", "1a", 0.6544, 0.8236, 0.7277], ["O", "1a", 0.8574, 0.3169, 0.9493], ["O", "1a", 0.976, 0.2626, 0.7047]], "relaxed_in": "r²SCAN+rVV10", "starting_structure": "a measured one from the Crystallography Open Database"}, "ground_state": {"method": "r²SCAN+rVV10", "program": "our DFT code", "energy_above_hull_meV_per_atom": 135, "magnetic_order": "ferromagnetic", "kind_of_order_is_decided_in_this_method": false}, "notes_on_the_results": {"notes": ["By Löwdin's projections, N1's p orbital along the axis of Vzz holds 1.61 electrons, and the two across it 1.16 each on average; N2's p orbital along the axis of Vzz holds 1.61 electrons, and the two across it 1.16 each on average. These counts move charge from anions to cations, so they compare only between sites with like neighbours, and to about 0.03 electron. In our tests such counts followed large changes of a gradient, but not always those of about 10%.", "Where the asymmetry is near 1, Vzz's sign and axis say little.", "The remaining notes are on the crystal's structure and ground state.", "Its volume ends 7% smaller than in the measured structure from which it began. The calculation leaves out thermal and zero-point expansion.", "The magnetic order is undecided, since the lowest states are too close to rank with confidence. The spins lie 7.1 Å or more apart and hardly couple, so they would be paramagnetic at all but the lowest temperatures."]}, "run_times": {"this_property": ["Our DFT code, r²SCAN+rVV10 single point with electric field gradients (71 atoms, 72 k-points, spin-polarised): 3.4 min on 16 vCPUs (Intel Xeon).", "Our DFT code, r²SCAN+rVV10 single point (71 atoms, 72 k-points, spin-polarised): 3.8 min on 16 vCPUs (Intel Xeon).", "Together these used 1.9 vCPU-hours."]}}